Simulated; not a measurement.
{"formula": "AgZnPO4", "space_group": "P2_1/c", "property": "lattice thermal conductivity", "of": {"temperature_K": 300}, "method": {"name": "the phonons' Boltzmann equation with three-phonon, four-phonon and isotope scattering, and wave-like tunnelling between branches, on forces from r²SCAN", "program": "The DFT code, and phono3py 4.13, with our own scripts for the force constants, the four-phonon rates and the isotopes' scattering", "known_error": "In our test of r²SCAN near 300 K on 7 crystals with such strongly damped phonons, it was typically a factor of 1.4 from the measured value, and mostly too low. Our first tests had four-phonon rates from the quartic constants alone. With this record's method, on r²SCAN's or r²SCAN+rVV10's forces from the DFT code, 68 crystals' conductivities near 300 K lay a median of 12% above their measured values, and missed them by a factor of 1.3 on average. Most of those have no molecular ion."}, "notes": ["The conductivity is a mean over directions, for the perfect lattice as it is at 0 K, whether or not that survives to this temperature.", "The force constants were fitted to the forces in 70 randomly displaced supercells, with Born charges found by perturbation theory with r²SCAN.", "The strongest bonds set the cubic forces' share, which says little of a loosely held atom.", "The carriers' medians are weighted by the heat that each mode carries, and that of the free path needn't be the product of the other two. These medians follow whichever modes still carry the heat, so more scattering can raise them.", "Branches are counted from the lowest at each wavevector.", "The phonons' mesh has 225 wavevectors, and a listed mode's share of the heat is that of all its equivalent wavevectors together. The modes nearest Γ also stand for the longer waves that the mesh misses, so their shares, and those of the lowest frequencies, depend on the mesh.", "Tunnelling between branches is in the conductivity, and is left out of the shares of the heat and of the medians.", "Wavevectors q are in the reciprocal axes of the conventional cell.", "The remaining notes are on the crystal's structure and ground state.", "r²SCAN puts Cu's and Ag's filled d levels too high, so such a compound's gap is typically 0.8 to 1.5 eV too narrow, and can close."], "caution": "Some of these results are doubtful; see the notes after them.", "values": {"conductivity_W_per_m_K": 0.93, "conductivity_by_axis_W_per_m_K": {"a": 0.86, "b": 1.0, "c": 0.96}, "principal_conductivities_W_per_m_K": [0.81, 0.96, 1.0], "isotopically_pure_conductivity_W_per_m_K": 0.93, "conductivity_in_100_nm_grains_W_per_m_K": 0.84, "conductivity_by_axis_within_one_100_nm_grain_W_per_m_K": {"a": 0.79, "b": 0.91, "c": 0.87}, "frequency_below_which_heat_is_carried_in_100_nm_grains_cm-1": {"50%": 41, "90%": 147}, "percent_of_heat_by_the_lowest_three_branches_in_100_nm_grains": 56, "lattice_thermal_diffusivity_mm2_per_s": 0.44, "isochoric_heat_capacity_MJ_per_m3_K": 2.1, "heat_carriers": {"median_free_path_nm": 8.2, "median_speed_km_per_s": 1.7, "median_lifetime_ps": 4.5, "percent_of_heat_capacity_that_carries_half_the_heat": 0.82}, "frequency_below_which_heat_is_carried_cm-1": {"50%": 35, "90%": 137}, "percent_of_heat_by_frequency_cm-1": {"0 to 20": 19, "20 to 40": 37, "40 to 60": 15, "60 to 80": 9, "80 to 100": 4, "100 to 120": 4, "120 to 140": 3, "140 to 160": 2, "160 to 180": 1, "180 to 200": 1, "over 200": 5}, "percent_of_heat_by_branch": {"1": 22, "2": 31, "3": 8, "4": 6, "5": 1, "6": 1, "7 to 84": 31}, "modes_that_carry_the_most_heat": [{"branch": 2, "at": "q = (0, 1/5, 0)", "equivalent_wavevectors": 2, "frequency_cm-1": 15, "speed_km_per_s": 2.4, "lifetime_ps": 33, "percent_of_heat": 4.0}, {"branch": 2, "at": "q = (1/9, 1/5, −1/5)", "equivalent_wavevectors": 4, "frequency_cm-1": 23, "speed_km_per_s": 2.1, "lifetime_ps": 18, "percent_of_heat": 3.8}, {"branch": 2, "at": "q = (0, 1/5, 1/5)", "equivalent_wavevectors": 4, "frequency_cm-1": 22, "speed_km_per_s": 2.1, "lifetime_ps": 18, "percent_of_heat": 3.8}, {"branch": 2, "at": "q = (1/9, 1/5, 0)", "equivalent_wavevectors": 4, "frequency_cm-1": 22, "speed_km_per_s": 2.1, "lifetime_ps": 15, "percent_of_heat": 3.1}, {"branch": 1, "at": "q = (1/9, 0, −1/5)", "equivalent_wavevectors": 2, "frequency_cm-1": 15, "speed_km_per_s": 2.3, "lifetime_ps": 16, "percent_of_heat": 2.5}, {"branch": 1, "at": "q = (1/9, 0, 0)", "equivalent_wavevectors": 2, "frequency_cm-1": 17, "speed_km_per_s": 1.9, "lifetime_ps": 22, "percent_of_heat": 2.4}, {"branch": 2, "at": "q = (0, 0, 1/5)", "equivalent_wavevectors": 2, "frequency_cm-1": 20, "speed_km_per_s": 2.1, "lifetime_ps": 16, "percent_of_heat": 2.2}, {"branch": 1, "at": "q = (1/9, 1/5, −1/5)", "equivalent_wavevectors": 4, "frequency_cm-1": 19, "speed_km_per_s": 1.9, "lifetime_ps": 12, "percent_of_heat": 2.0}], "heat_capacity_weighted_anharmonic_linewidth_percent_of_frequency": 4.6, "cubic_forces_at_classical_thermal_displacements_percent_of_harmonic": 15, "four_phonon_percent_of_heat_carrying_phonons_scattering": 12, "tunnelling_percent_of_conductivity": 33}, "structure": {"cell": {"a": 5.119, "b": 10.447, "c": 8.871, "beta": 124.08}, "sites": [["Ag", "4e", 0.1705, 0.1058, 0.4843], ["Zn", "4e", 0.3429, 0.6579, 0.5262], ["P", "4e", 0.3853, 0.1059, 0.2066], ["O", "4e", 0.0709, 0.1221, 0.1905], ["O", "4e", 0.3509, 0.671, 0.1155], ["O", "4e", 0.351, 0.1645, 0.0377], ["O", "4e", 0.4771, 0.5371, 0.7237]], "relaxed_in": "r²SCAN", "starting_structure": "a measured one from the Crystallography Open Database"}, "ground_state": {"method": "r²SCAN", "program": "dft", "energy_above_hull_meV_per_atom": 0, "magnetic_order": "none"}, "notes_on_the_results": {"notes": ["The isotopes' scattering is by Tamura's formula, with each atom's density of modes from our own sum over 11,904 wavevectors, in place of phono3py's widths.", "The four-phonon rates are our own sum of the golden rule. Beside the quartic constants, their amplitude has the cubic ones in second order, which cancel much of the quartic term where stiff bonds swing.", "Resonances, which the three-phonon rates already count, are subtracted from the four-phonon ones, and a rate that then falls below zero is set to zero.", "The direction of the lowest principal value lies 1° from the normal to b and c.", "The conductivity would be 10% higher without four-phonon scattering, and unchanged in the relaxation-time approximation.", "Our own correction for the longest sound waves, which phono3py's mesh samples poorly, gives 10% of the conductivity.", "The grains' walls are taken to scatter every phonon. The conductivity in grains includes 0.30 W/(m K) of tunnelling, which was calculated again with the walls' scattering added to the modes' widths. The values by axis within one grain include tunnelling.", "Tunnelling isn't calculated again for the mean values without four-phonon scattering and with one isotope of each element, but is held at 0.30 W/(m K).", "By the fitted force constants, the lowest optical mode at Γ is 37 cm⁻¹, with 74% of its kinetic energy on Ag and 11% on O; and the lowest mode of the waves that double the cell, at q = (0, 1/2, 0), is 26 cm⁻¹, moving the atoms mostly along a, with 49% of its kinetic energy on Ag, 21% on O and 21% on Zn. Under 40 cm⁻¹ the fit can be off by tens of cm⁻¹, and can hide a weak instability. A mode can be low because its atoms are heavy, so these shares needn't show which atom is held most loosely.", "At 300 K its phonons are strongly damped. Heat then also shifts their frequencies, which is left out, and can change the value by a third or more.", "A separate calculation of its harmonic spectrum, by frozen waves, found no imaginary mode at its own wavevectors.", "The remaining notes are on the crystal's structure and ground state.", "An estimate puts this formula's other structure higher. It rests on a stored DFT result in the DFT code's r²SCAN+rVV10, shifted by a fit to the scale of the DFT code's r²SCAN. Only the shift depends on a structure that a learned potential relaxed."]}, "run_times": {"this_property": ["Drawing of randomly displaced supercells: 4 s on 4 vCPUs (AMD EPYC).", "r²SCAN single point, 74 runs: from 9 s (84 atoms, 3 k-points) to 45 s (140 atoms, 4 k-points) on 16 vCPUs, summing to 23 min.", "r²SCAN DFPT permittivity and Born charges with their ground state (28 atoms, 54 k-points, further k-points of its own for the field's response): 83 s on 16 vCPUs (AMD EPYC).", "phono3py and our own script, phonon Boltzmann transport with three-phonon scattering and randomly sampled four-phonon processes, after a fit of force constants to given forces (28 atoms, 225 three-phonon q-points): 18 min on 16 vCPUs (AMD EPYC).", "Together these used 11 vCPU-hours."]}}